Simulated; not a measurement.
{"formula": "Nb4AlC3", "space_group": "P6_3/mmc", "property": "relaxed structure and ground state", "method": {"name": "BEEF-vdW", "program": "VASP 6.6.1", "in_general": "The crystal is relaxed with density functional theory in VASP, a plane-wave PAW code, using BEEF-vdW, a nonlocal van der Waals functional that was trained on molecules, solids and surfaces, with spin. DFT starts from a learned potential's guess (PET-MAD or PET-OMat) where that lies near the starting structure, and from the starting structure too where the guess goes far. A few collinear magnetic orders are tried wherever a moment survives, and the relaxation keeps the starting symmetry unless such an order lowers it. All this is at 0 K, for perfectly ordered crystals, without zero-point energy, spin–orbit coupling or a Hubbard U. VASP gives the energies, forces and stresses, and our own optimiser moves the atoms and the cell, with the stress corrected for the finite cutoff."}, "structure": {"cell": {"a": 3.147, "c": 24.338}, "sites": [["Nb", "4e", 0, 0, 0.1569], ["Nb", "4f", "1/3", "2/3", 0.0551], ["Al", "2c", "1/3", "2/3", 0.25], ["C", "2a", 0, 0, 0], ["C", "4f", "1/3", "2/3", 0.6083]], "relaxed_in": "BEEF-vdW", "starting_structure": "a calculated one from the Materials Project", "before_relaxation": {"space_group": "P6_3/mmc", "cell": {"a": 3.16, "c": 24.365}, "sites": [["Nb", "4e", 0, 0, 0.1572], ["Nb", "4f", "1/3", "2/3", 0.0552], ["Al", "2c", "1/3", "2/3", 0.25], ["C", "2a", 0, 0, 0], ["C", "4f", "1/3", "2/3", 0.6087]]}}, "values": {"volume_Å3_per_atom": 13.04, "density_g_per_cm3": 6.92, "formation_energy_eV_per_atom": -0.559, "band_gap_eV": 0.0, "magnetic_order": "none"}, "notes_on_the_results": {"notes": ["Relaxed Nb₄AlC₃: space group P6_3/mmc, 16 atoms in the primitive cell, 13.04 Å³ per atom, 6.92 g/cm³", "Neighbours: Nb1 has 3 C at 2.17 Å, 3 Al at 2.90 Å and 9 Nb (3 at 3.07 and 6 at 3.15 Å). Nb2 has 6 C (3 at 2.23 and 3 at 2.26 Å) and 12 Nb (3 at 3.07, 6 at 3.15 and 3 at 3.24 Å) [NbC₆ octahedron]. Al has 6 Nb at 2.90 Å and 6 Al at 3.15 Å [anticuboctahedron]. C1 has 6 Nb at 2.26 Å. C2 has 6 Nb (3 at 2.17 and 3 at 2.23 Å).", "Formation energy: −0.559 eV per atom, from bcc Nb (space group Im-3m), fcc Al (space group Fm-3m) and graphite (space group P6_3/mmc).", "Magnetism: no moments. No lower state came from starting with parallel spins.", "Band gap (BEEF-vdW): none, so it is a metal. Its electrons could fill whole bands, but these overlap the next by at least 1.39 eV. The density of states at the Fermi level, averaged over about 0.1 eV, is 0.29 per eV per atom."]}, "run_times": {"this_calculation": ["VASP, BEEF-vdW single point, 4 runs (16 atoms): from 59 s (200 k-points, light settings) to 2.6 min (338 k-points) on 32 vCPUs (AMD EPYC), summing to 7.2 min.", "The learned potential PET-OMat, finite-difference Hessian to precondition DFT's relaxation, 2 runs (16 atoms): 9 s each on 4 vCPUs (AMD EPYC).", "VASP, BEEF-vdW relaxation, 2 runs (16 atoms): 6.8 min (338 k-points, 3 steps) and 7.8 min (200 k-points, 5 steps) on 32 vCPUs (AMD EPYC).", "VASP, BEEF-vdW single point with band energies (16 atoms, 294 k-points, bands at 90 k-points): 4.4 min on 32 vCPUs (AMD EPYC).", "Together these used 14 vCPU-hours."]}}